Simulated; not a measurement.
{"formula": "BaSiO3", "space_group": "P2_12_12_1", "property": "core-level binding energy in X-ray photoemission", "of": {"line": "O 1s"}, "method": {"name": "HSE06 without the valence electrons' spin–orbit coupling, with a core electron taken out of one atom in a supercell of 80 atoms, and the valence electrons relaxed (ΔSCF)", "program": "dft", "known_error": "In our tests without moments, this calculation in HSE06 missed 25 measured lines of B to Ti by 0.45 eV on average, mostly on the low side."}, "notes": ["The hole leaves the supercell charged. The DFT code adds 0.66 eV for its periodic images, with the electrons' permittivity of 2.8 that it gives in r²SCAN.", "Counted from the valence band's top, an energy tells as much of that top as of the atom's charge, and a spectrum that is counted from the Fermi level would lie higher.", "The sites of O are numbered as the structure lists them, and a value without a site is the mean over its atoms.", "The energies are the calculation's own, with no measured line to set their scale. In the supercell, the DFT code's search for a lower state of the electrons was off. Satellites, vibrations and surfaces are left out.", "The remaining notes are on the crystal's structure and ground state.", "A real form can lie above another if it is made at high pressure or temperature. DFT can also misrank two forms, as r²SCAN puts rutile above anatase, and hcp Co above bcc.", "The gap in r²SCAN is typically 20 to 30% too narrow, by our tests."], "values": {"binding_energy_from_the_valence_band_top_eV": 527.14, "binding_energy_from_the_valence_band_top_by_site_eV": {"O1": 528.2, "O2": 526.59, "O3": 526.64}, "counted_from": "the valence band's top"}, "structure": {"cell": {"a": 4.589, "b": 5.618, "c": 12.475}, "sites": [["Ba", "4a", 0.229, 0.1867, 0.1426], ["Si", "4a", 0.1759, 0.8004, 0.9266], ["O", "4a", 0.1771, 0.2794, 0.5434], ["O", "4a", 0.2408, 0.0762, 0.904], ["O", "4a", 0.2436, 0.6141, 0.8329]], "relaxed_in": "r²SCAN", "starting_structure": "a calculated one from the Materials Project"}, "ground_state": {"method": "r²SCAN", "program": "dft", "energy_above_hull_meV_per_atom": 15, "magnetic_order": "none"}, "notes_on_the_results": {"notes": ["The same calculation in plain r²SCAN gives a mean of 528.62 eV. Part of that difference is the core's own, and alike in all of the element's crystals.", "The remaining notes are on the crystal's structure and ground state.", "The crystal lies 15 meV per atom above another structure of this formula, one from the Materials Project in space group C2/c."]}, "run_times": {"this_property": ["HSE06 single point (20 atoms, 16 k-points): 22 s on 16 vCPUs (AMD EPYC).", "r²SCAN DFPT permittivity and Born charges with their ground state (20 atoms, 32 k-points, further k-points of its own for the field's response): 21 s on 16 vCPUs (Intel Xeon).", "pydefect, image-charge correction: 2 s on 4 vCPUs (AMD EPYC).", "HSE06 ΔSCF core-level binding energy from a ground state and a spin-polarised core-hole run, 3 runs (80 atoms, 4 k-points): 21 to 29 min each on 32 vCPUs (AMD EPYC), summing to 76 min.", "r²SCAN single point (20 atoms, 16 k-points): 10 s on 4 vCPUs (AMD EPYC).", "r²SCAN ΔSCF core-level binding energy from a ground state and a spin-polarised core-hole run, 3 runs (80 atoms, 4 k-points): 60 to 72 s each on 16 vCPUs (AMD EPYC), summing to 3.2 min.", "Together these used 42 vCPU-hours."]}}